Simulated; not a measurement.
{"formula": "NH4InCl3", "space_group": "P1", "property": "Bader charges", "method": {"name": "r²SCAN+rVV10, with Bader's analysis of the density", "program": "our DFT code", "known_error": "In our tests on over 100 crystals, our DFT code's and VASP's mean charges of an element differed by 0.01 e in the median, and by about 0.3 e at most, in perchlorates, where our DFT code's match a calculation with all the electrons."}, "notes": ["Sites are numbered by element in the order of the structure's list, and are given only where an element's atoms differ by 0.05 e or more.", "A Bader charge is not an oxidation state: in a salt it's usually smaller, and in an alloy it also counts how the atoms share the space.", "Our own script averages the atoms' charges, and gives any maximum of the density on a bond between two like atoms of a non-metal or metalloid to those atoms.", "The remaining notes are on the crystal's structure and ground state.", "The gap in r²SCAN+rVV10 is typically 20 to 30% too narrow, by our tests."], "caution": "The crystal's structure or ground state is in some doubt; see the notes after the results.", "structure": {"cell": {"a": 7.134, "b": 7.678, "c": 11.5, "alpha": 95.94, "beta": 85.92, "gamma": 92.36}, "sites": [["N", "1a", 0, 0, 0], ["N", "1a", 0.0365, 0.5562, 0.3283], ["N", "1a", 0.4784, 0.2496, 0.4892], ["N", "1a", 0.4495, 0.6008, 0.8248], ["H", "1a", 0.0625, 0.8837, 1.0076], ["H", "1a", 0.0842, 0.4345, 0.2984], ["H", "1a", 0.0683, 0.0649, 0.9347], ["H", "1a", 0.0092, 0.0758, 0.0785], ["H", "1a", 0.1488, 0.6415, 0.3452], ["H", "1a", 0.4101, 0.3656, 0.5068], ["H", "1a", 0.4047, 0.6542, 0.7538], ["H", "1a", 0.3806, 0.6533, 0.9013], ["H", "1a", 0.3843, 1.1487, 0.4674], ["H", "1a", 0.4176, 0.4688, 0.8126], ["H", "1a", 0.5775, 0.2566, 0.4205], ["H", "1a", 0.5437, 0.2269, 0.5631], ["H", "1a", 0.5925, 0.6217, 0.8302], ["H", "1a", 0.8608, -0.0242, -0.017], ["H", "1a", 0.9608, 0.6036, 0.2662], ["H", "1a", 0.9507, 0.5483, 0.4036], ["In", "1a", 0.4809, 0.9273, 0.1789], ["In", "1a", 0.5586, 0.367, 0.0549], ["In", "1a", 0.9595, 0.9172, 0.6501], ["In", "1a", 0.9574, 0.4096, 0.6709], ["Cl", "1a", 0.0047, 0.1999, 0.4895], ["Cl", "1a", 0.1766, 0.2419, 0.7834], ["Cl", "1a", 0.2562, 0.1892, 0.1944], ["Cl", "1a", 0.2323, 0.5927, 0.5919], ["Cl", "1a", 0.2485, 0.6955, 0.0942], ["Cl", "1a", 0.3765, 0.8621, 0.3789], ["Cl", "1a", 0.5524, -0.0194, -0.0341], ["Cl", "1a", 0.7223, 0.1832, 0.2308], ["Cl", "1a", 0.6798, 0.2226, 0.7342], ["Cl", "1a", 0.7429, 0.7181, 0.1658], ["Cl", "1a", 0.7416, 0.5844, 0.5596], ["Cl", "1a", 0.9077, 0.6275, 0.8467]], "relaxed_in": "r²SCAN+rVV10", "starting_structure": "a calculated one from the Alexandria database"}, "values": {"mean_charges_e": {"N": -1.15, "H": 0.49, "In": 1.26, "Cl": -0.69}, "charges_of_unlike_sites_e": {"In1": 1.74, "In2": 0.78, "In3": 0.79, "In4": 1.73}, "mean_basin_volumes_Å3": {"N": 15.7, "H": 3.0, "In": 22.8, "Cl": 32.1}}, "ground_state": {"method": "r²SCAN+rVV10", "program": "our DFT code", "energy_above_hull_meV_per_atom": 17, "magnetic_order": "none"}, "notes_on_the_results": {"notes": ["The basins leave out 6% of the cell, where the density is under 0.001 electrons per bohr³.", "The remaining notes are on the crystal's structure and ground state.", "The crystal's relaxation moved far from the starting structure."]}, "run_times": {"this_property": ["Our DFT code, r²SCAN+rVV10 single point with Bader charges (36 atoms, 72 k-points): 62 s on 16 vCPUs (Intel Xeon)."]}}